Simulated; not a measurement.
{"formula": "KTlPdBr6", "space_group": "C2", "property": "spin–orbit splittings at the band edges", "method": {"name": "r²SCAN with spin–orbit coupling", "program": "dft", "known_error": "In our tests on 11 semiconductors with no atom heavier than tellurium, r²SCAN's split-off energies were typically 5% under the measured ones (in Carrier and Wei, arXiv:cond-mat/0403409), while its gaps are usually too narrow, and its spin splittings have had only one test against measurement (Sakano et al., arXiv:1205.3005)."}, "notes": ["The bands, and so the gap, were made self-consistent with spin–orbit coupling, with no atom moved.", "Coordinates of k are in the reciprocal axes of the conventional cell.", "The remaining notes are on the crystal's structure and ground state.", "In our tests on compounds of Rh, Ir, Pd, Pt or Au with oxygen or a halogen, the gap in r²SCAN+rVV10 was typically 30 to 50% narrower than HSE06's, which may itself be too wide."], "caution": "Some of these results are doubtful; see the notes after them.", "values": {"r²SCAN_gap_without_the_coupling_eV": 1.13, "r²SCAN_gap_with_the_coupling_eV": 1.12, "valence_top_at": "near k = (0, 0.17, 0.5)", "conduction_bottom_at": "Γ", "valence_spin_splitting_meV": 8, "valence_spin_splitting_coefficient_α_eV_Å": 0.07, "conduction_spin_splitting_meV": 0, "conduction_spin_splitting_coefficient_α_eV_Å": 0.05}, "structure": {"cell": {"a": 7.624, "b": 11.047, "c": 7.083, "beta": 100.1}, "sites": [["K", "2a", 0, 0, 0], ["Tl", "2b", 0, 0.645, 0.5], ["Pd", "2b", 0, 0.2812, 0.5], ["Br", "4c", 0.134, 0.4379, 0.7197], ["Br", "4c", 0.1797, 0.7716, 0.7838], ["Br", "4c", 0.1881, 0.1259, 0.6817]], "relaxed_in": "r²SCAN+rVV10", "starting_structure": "a calculated one from the Alexandria database"}, "ground_state": {"method": "r²SCAN+rVV10", "program": "dft", "energy_above_hull_meV_per_atom": 83, "magnetic_order": "none"}, "notes_on_the_results": {"notes": ["r²SCAN's gap with the coupling, 1.12 eV, is well under HSE06's with spin–orbit coupling, 2.04, which can make the spin splittings many times too large.", "Without the coupling, neither edge is a threefold level that lies clear of the other bands, so no split-off energy is given.", "Spins at the valence edge: the band's two branches lie 7.7 meV apart. The edge lies 0.095 Å⁻¹ from the zone-boundary point k = (0, 0, 0.5), where time reversal makes them meet, and 2.8 meV higher than the band there. Near that point they part by 2αk, with a linear coefficient α of 0.07 eV Å roughly along [1 0 −3] and 0.05 across it. The spins point towards the point or away from it, in a radial pattern, one way where k lies along [0 1 0] and the other way where it lies across that. Their component along any one axis makes up at most 54% of their squared length, with each direction of k weighted by its splitting squared. Rashba's pattern makes up 10% of the spins' squared length, with the same weights.", "Spins at the conduction edge: the band's two branches lie within 1 meV of each other. Near Γ they part by 2αk, with a linear coefficient α of 0.05 eV Å across [1 0 2] and under 0.05 along it. The spins mix Rashba's pattern with a radial one. Their component along any one axis makes up at most 51% of their squared length, with each direction of k weighted by its splitting squared. Rashba's pattern makes up 25% of the spins' squared length, with the same weights."]}, "run_times": {"this_property": ["r²SCAN single point, 2 runs (9 atoms): 19 s (36 k-points) and 45 s (144 k-points) on 4 vCPUs (Intel Xeon).", "r²SCAN single point with band energies (9 atoms, 36 k-points, bands at 79 k-points): 14 s on 16 vCPUs (Intel Xeon).", "r²SCAN single point with band energies (9 atoms, 36 k-points, bands at 16 k-points): 29 s on 4 vCPUs (Intel Xeon).", "r²SCAN+SOC single point with band energies (9 atoms, 36 k-points, with a search for the band edges over many further k-points): 46 s on 16 vCPUs (Intel Xeon).", "Together these used 22 vCPU-minutes."]}}